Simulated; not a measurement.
{"formula": "CuPSe", "space_group": "Pnma", "property": "Seebeck coefficient against doping and temperature", "of": {"carriers": "holes"}, "method": {"name": "Boltzmann equation at a constant relaxation time, on HSE06's bands with spin–orbit coupling, as our own script fitted them to its levels and r²SCAN's", "program": "The DFT code and BoltzTraP2 26.3.1", "known_error": "In our tests on five undoped semimetals at 300 K, it had the wrong sign in two, and missed the measured coefficients by 8 to 79 μV/K, while it gave another, Fe₂VAl, a false gap of about 1 eV. In later tests with the DFT code on ScAs and WSi₂, whose bands overlap by over 1 eV, it had the right signs, and missed their small coefficients by up to 7 μV/K. Our only test on a doped crystal whose bands overlap by over 0.1 eV in r²SCAN was Cu₃SbSe₄, which is really a semiconductor, and there it missed measured coefficients by up to 370 μV/K."}, "notes": ["BoltzTraP2 interpolated the bands from 582 k-points that symmetry leaves distinct, and misses further points near the edges by about 4 meV.", "Each mass is that of one parabolic band with as many holes and the same conductivity or Seebeck coefficient. Those are of the holes alone, and count the undoped crystal's own among them.", "The values without an axis are for grains of all orientations side by side.", "While one sign of carrier conducts, the coefficient depends on how the relaxation time changes with energy, and not on its length. The second set of values has scattering in proportion to the density of states, which in doped crystals missed measurements by more, nearly always falling short, and sometimes had the wrong sign. Among undoped semimetals it had the measured sign in CoSi, NbP, NbAs, TaAs and ScAs, but on r²SCAN's bands not in Fe₂VAl.", "Doping only moves the Fermi level in the static crystal's bands, which is crude at 10²¹ per cm³. Phonon drag and polarons are left out, and whether the crystal can be so doped or so heated isn't calculated.", "The remaining notes are on the crystal's structure and ground state.", "r²SCAN puts Cu's and Ag's filled d levels too high, so such a compound's gap is typically 0.6 to 1.1 eV too narrow, and can close."], "caution": "Some of these results are doubtful; see the notes after them.", "values": {"seebeck_coefficient_microvolt_per_K": null}, "structure": {"cell": {"a": 11.521, "b": 3.723, "c": 5.409}, "sites": [["Cu", "4c", 0.1551, 0.25, 0.1083], ["P", "4c", 0.0109, 0.25, 0.3727], ["Se", "4c", 0.336, 0.25, 0.3279]], "relaxed_in": "r²SCAN", "starting_structure": "a guess, made by putting other elements into another crystal's structure, and relaxing or resizing it with learned potentials"}, "ground_state": {"method": "r²SCAN", "program": "dft", "energy_above_hull_meV_per_atom": 6, "magnetic_order": "none"}, "notes_on_the_results": {"notes": ["The fit to HSE06's levels misses by more than our check allows. So the figures are only a guide, and aren't counted as this crystal's values.", "The bands are r²SCAN's, corrected by a fit to HSE06's own levels at 62 k-points. Near the edges the fit misses a point that is left out of it by about 92 meV, on average.", "The bands have an overlap of 0.03 eV, against an overlap of 0.26 eV in r²SCAN with spin–orbit coupling. A narrow gap or an overlap can change much with the method, and these results with it. HSE06 was made self-consistent on a thin k-mesh, which can widen a narrow gap by about 0.05 eV.", "Within 0.3 eV of their top, the valence bands have maxima at a point near k = (0.19, 0.05, 0.07) (4 valleys), at Γ (one valley, 0.08 eV lower), at the zone-boundary point k = (0.5, 0, 0) (one valley, 0.09 eV lower) and at a point near k = (0, 0.05, 0) (2 valleys, 0.14 eV lower). Here k is in the reciprocal axes of the conventional cell. Near the valence band's top the fit misses one of HSE06's own levels by 240 meV, so a valley there may be only the fit's, and the holes' masses and coefficients may be well off. Near the conduction band's bottom the fit misses one of HSE06's own levels by 68 meV. Valleys with a barrier of under 15 meV between them count as one.", "If the real crystal has a gap, even HSE06 may leave it too narrow or closed, since the structure was relaxed without one, which can move the bonds that set it.", "The undoped crystal's own electrons and holes change the coefficient by 10 μV/K or more up to 10²⁰ per cm³ at 300 K, up to 10²⁰ at 600 K and up to 10²⁰ at 900 K, and the second set's often at heavier doping and lower temperature too. Those values, of which some even have their sign reversed, hang on the overlap, and on giving electrons and holes the same relaxation time.", "The undoped values hang on the overlap, and the coefficient above all on the assumption that electrons and holes have the same relaxation time. At 600 K the two sets disagree even in its sign, so the bands alone don't settle it.", "The highest power factor is sought among the dopings of 10¹⁷ to 10²¹ per cm³ that give the coefficient the carriers' own sign, and leave the Fermi level within 0.5 eV of the overlap. At 900 K it is still rising at one of those limits. At 300, 600 and 900 K its coefficient is under 100 μV/K in size, so the carriers' own conduction of heat would leave a poor thermoelectric."]}, "run_times": {"this_property": ["r²SCAN+SOC single point with band energies, 13 runs (12 atoms, 240 k-points): from 22 s (bands at 8 k-points) to 75 s (bands at 62 k-points) on 16 vCPUs (AMD EPYC), summing to 11 min.", "Gaussian-process model of a hybrid's correction to the bands, 5 runs: 2 to 3 s each on 4 vCPUs (AMD EPYC), summing to 13 s.", "HSE06+SOC single point with band energies, 5 runs (12 atoms, 18 k-points, light settings): from 9.1 min (bands at 9 k-points) to 13 min (bands at 12 k-points) on 16 vCPUs (AMD EPYC), summing to 59 min.", "BoltzTraP2, band interpolation and Boltzmann transport (12 atoms, 8 bands, 582 irreducible k-points): 21 s on 4 vCPUs (AMD EPYC).", "BoltzTraP2, band interpolation and search for valleys (12 atoms, 8 bands, 582 irreducible k-points): 21 s on 4 vCPUs (AMD EPYC).", "Together these used 19 vCPU-hours."]}}